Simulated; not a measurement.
{"formula": "YI2F", "space_group": "Immm", "property": "electric field gradients and quadrupole couplings", "method": {"name": "r²SCAN+rVV10", "program": "dft", "known_error": "In our tests on 74 crystals, 83 quadrupole couplings of various elements lay typically 10% from the measured ones, and within 25% four times in five, though small ones can be far off."}, "notes": ["The gradients are for atoms at rest. Vzz is the tensor's principal value of largest size. A coupling is the size of eQVzz/h, for the isotope's tabulated quadrupole moment Q (Stone, IAEA, INDC(NDS)-0833, 2021).", "Spin–orbit coupling is left out, which can move the gradients at and beside I. In our tests it moved some heavy elements' by next to nothing, and Bi's in Bi₂Se₃ by over half.", "The remaining notes are on the crystal's structure and ground state.", "The gap of a halide in r²SCAN+rVV10 is typically 25 to 35% too narrow, by our tests.", "With spin–orbit coupling a gap in r²SCAN+rVV10 is usually too narrow, so it needn't be nearer the real one than the gap without."], "structure": {"cell": {"a": 4.318, "b": 4.319, "c": 14.493}, "sites": [["Y", "2a", 0, 0, 0], ["I", "4j", 0.5, 0, 0.1472], ["F", "2d", 0.5, 0, 0.5]], "relaxed_in": "r²SCAN+rVV10", "starting_structure": "a calculated one from the Alexandria database"}, "values": {"sites": {"Y": {"Vzz_1e21_V_per_m2": -11.7, "asymmetry": 0.02}, "I": {"Vzz_1e21_V_per_m2": -19.6, "asymmetry": 0.11, "Vzz_axis": "along b", "isotope": "127I", "quadrupole_coupling_size_MHz": 326, "highest_NQR_line_MHz": 97.7}, "F": {"Vzz_1e21_V_per_m2": 3.63, "asymmetry": 0.02}}}, "ground_state": {"method": "r²SCAN+rVV10", "program": "dft", "energy_above_hull_meV_per_atom": 46, "magnetic_order": "none"}, "notes_on_the_results": {"notes": ["By Löwdin's projections, I's p orbital along the axis of Vzz holds 1.87 electrons, and the two across it 1.74 each on average. These counts move charge from anions to cations, so they compare only between sites with like neighbours, and to about 0.03 electron. In our tests an imbalance of under 0.2 electron followed the gradient poorly."]}, "run_times": {"this_property": ["r²SCAN+rVV10 single point with electric field gradients (4 atoms, 288 k-points): 17 s on 4 vCPUs (Intel Xeon).", "r²SCAN+rVV10 single point (4 atoms, 288 k-points): 21 s on 4 vCPUs (Intel Xeon).", "Together these used 2.5 vCPU-minutes."]}}